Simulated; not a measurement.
{"material": "amorphous B₄₇N₄₁C₇H₅ at 2.951 g/cm³", "nominal_atomic_percent": {"B": 47.0, "C": 7.0, "H": 5.0, "N": 41.0}, "how_its_cells_were_made": "Learned potentials (NEPs) cooled 6 melts of about 104 atoms (starting temperature 4000 K) at 35 to 140 K/ps, at the stated density. Of several coolings of each, the amorphous one of lowest energy was annealed by the learned potential PET-MAD. The amorphous ones were 4 from NEP89. VASP, in r²SCAN+rVV10 without spin, then relaxed each glass's atoms at 0 K. Springs hindered gas molecules from forming while it was hot. The density is an input. So fast a quench leaves far more dangling bonds than a real film has, and the composition may really crystallise or unmix.", "cells": 4, "density": {"method": "It's an input.", "g_per_cm3": 2.95}, "pressure": {"method": "The static pressure at that density, in r²SCAN+rVV10 by our DFT code.", "known_error": "It was within 1.5 GPa of VASP's in 19 films. It depends on the quench, and isn't a prediction of a deposited film's stress.", "gpa": 7.9}, "thermal_conductivity": {"method": "Calculated by the harmonic theory of Allen and Feldman, in r²SCAN+rVV10 without spin, by our plane-wave PAW DFT code. That relaxed each cell's atoms again at its volume, to 0.003 eV/Å, and found its force constants by perturbation theory, at 500 eV and the k-point (¼, ¼, ¼). They were interpolated to 4×4×4 wavevectors, with the long-ranged forces of the Born charges. A mode's diffusivity sums its couplings to the others by the heat flux, and we gave that sum's delta function a Gaussian's standard deviation of 2.4 to 2.6 meV, which is four spacings of the lower half of the modes. The modes have Bose–Einstein statistics, and the structure is frozen at every temperature. Anharmonicity, the long free paths of sound waves, any electrons' heat and a film's interfaces are left out.", "known_error": "It failed its check, and can read far too low. For 17 films of silicon nitride, silicon and carbon at room temperature, it gave a median 0.7 of the measured value, and 0.4 to 1.0 for eight in ten. It told them apart no better than one constant does. Hydrogenated silicon came out at a third of the measured value, and a bulk diamond-like carbon at under a tenth. Three carbon films read 0.8 to 1.5 at room temperature, and 0.4 to 0.9 at 100 K.", "numerical_tests": "In tests on ten networks' cells, more k-points moved the value at 300 K by 1% or less, and the Born charges' forces by up to 3%. Twice the atoms raised silicon's by 11%. VASP's force constants, with our own sum, agreed within about 1% in one cell.", "cautions": ["Some of these results are doubtful; see the notes after them."], "at_300_k_w_per_m_k": 2.06, "its_standard_error_over_the_cells": 0.05, "by_cell_at_300_k_w_per_m_k": {"1": 2.05, "2": 1.96, "3": 2.04, "4": 2.19}, "thermal_diffusivity_at_300_k_mm2_per_s": 0.862, "by_temperature_w_per_m_k": {"100 K": 0.453, "150 K": 0.875, "200 K": 1.31, "250 K": 1.72, "300 K": 2.06, "400 K": 2.58, "500 K": 2.93, "600 K": 3.16}, "notes_on_the_results": {"cautions": ["In cells 1, 3 and 4, halving or doubling the Gaussian changes the value at 300 K by 10 to 11%.", "In every cell, halving or doubling the Gaussian changes the value at 100 K by 26 to 35%."]}}, "minimum_thermal_conductivity": {"method": "Cahill and Pohl's formula, for comparison, with the speeds of sound from Voigt's averages of VASP's r²SCAN+rVV10 elastic constants. For those a learned potential proposed how the ions follow a strain.", "known_error": "For 17 films, the value at 300 K was a median 0.75 of the measured one, and 0.55 to 1.5 for eight in ten. It told them apart no better than one constant does.", "longitudinal_and_transverse_speeds_km_per_s": [13.0, 7.94], "at_300_k_w_per_m_k": 2.0, "at_high_temperature_w_per_m_k": 4.6}, "thermodynamics": {"method": "Our harmonic sums over the same r²SCAN+rVV10 modes of our DFT code, at constant volume.", "known_error": "They weren't checked against measurements. They leave out anharmonicity, expansion, the glass transition and the configurational entropy.", "heat_capacity_j_per_g_k": {"100 K": 0.0998, "150 K": 0.249, "200 K": 0.434, "250 K": 0.627, "300 K": 0.811, "400 K": 1.12, "500 K": 1.36, "600 K": 1.53}, "vibrational_entropy_at_300_k_j_per_k_and_mole_of_atoms": 5.25, "zero_point_energy_mev_per_atom": 156.0}, "vibrations": {"method": "Our sums over the same harmonic r²SCAN+rVV10 modes and Allen–Feldman diffusivities of our DFT code, with the cells pooled. A participation ratio is 1 where all atoms share a mode's energy equally.", "known_error": "They weren't checked against measurements. In four cells of various glasses, VASP's wavenumbers agreed within about 5 cm⁻¹ (root mean square). So small a cell describes the lowest band poorly, and overstates a localised mode's participation ratio.", "columns": ["per cent of the modes", "their mean diffusivity in mm²/s", "per cent of the conductivity at 300 K", "their mean participation ratio at Γ", "per cent of the infrared intensity at Γ, by the Born charges of every cell"], "by_wavenumber_per_cm": {"0 to 200": [1.8, 2.653, 14.2, 0.18, 0.4], "200 to 400": [10.2, 1.085, 28.2, 0.4, 3.0], "400 to 600": [18.2, 0.833, 29.1, 0.5, 4.7], "600 to 800": [20.0, 0.724, 19.0, 0.49, 10.2], "800 to 1000": [17.4, 0.474, 6.6, 0.39, 18.8], "1000 to 1200": [16.6, 0.299, 2.3, 0.33, 27.5], "1200 to 1400": [10.3, 0.214, 0.6, 0.22, 20.5], "1400 to 1600": [3.5, 0.174, 0.1, 0.1, 9.1], "1600 to 1800": [0.4, 0.012, 0.0, 0.02, 1.0], "2000 to 2200": [0.2, 0.008, 0.0, 0.01, 0.4], "2200 to 2400": [0.2, 0.013, 0.0, 0.01, 1.3], "2400 to 2600": [0.2, 0.01, 0.0, 0.01, 0.9], "2600 to 2800": [0.2, 0.004, 0.0, 0.01, 0.8], "3000 to 3200": [0.2, 0.0, 0.0, 0.01, 0.0], "3200 to 3400": [0.4, 0.002, 0.0, 0.01, 0.8], "3400 to 3600": [0.2, 0.001, 0.0, 0.01, 0.5]}}, "dielectric_response": {"method": "Perturbation theory in r²SCAN+rVV10 by our DFT code, on a shifted 2×2×2 mesh, with the ions' part from the harmonic modes at Γ. One soft mode can dominate that part in a cell, so these are medians over every cell.", "known_error": "These weren't checked against measurements, and defect levels in a quenched cell's gap can inflate them. In 16 cells the electronic constant was a median 7% above that of a method in VASP, and the static one 11%.", "electronic_dielectric_constant": 5.28, "static_dielectric_constant": 9.87, "mean_born_charges_e": {"B": 2.01, "C": -0.94, "H": -0.08, "N": -2.17}}, "notes_on_the_results": {"remarks": ["2 of the 6 melts ended with crystallites or stacked layers, and are left out."]}, "run_times": ["r²SCAN+rVV10 relaxation, perturbation theory with a field and Allen–Feldman sums in our DFT code, 4 runs (103 to 106 atoms): 350 to 417 s each on 16 vCPUs (AMD EPYC, Intel Xeon)."]}